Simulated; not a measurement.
{"formula": "CuTa2O6", "space_group": "P4_2/mnm", "property": "Bader charges", "method": {"name": "r²SCAN, with Bader's analysis of the density", "program": "our DFT code", "known_error": "In our tests on over 100 crystals, our DFT code's and VASP's mean charges of an element differed by 0.01 e in the median, and by about 0.3 e at most, in perchlorates, where our DFT code's match a calculation with all the electrons."}, "notes": ["Sites are numbered by element in the order of the structure's list, and are given only where an element's atoms differ by 0.05 e or more.", "A range is over the atoms of one site, which the magnetic order or its distortion makes unlike.", "A Bader charge is not an oxidation state: in a salt it's usually smaller, and in an alloy it also counts how the atoms share the space.", "Our own script averages the atoms' charges, and gives any maximum of the density on a bond between two like atoms of a non-metal or metalloid to those atoms.", "Electrons between the atoms, as in an electride, count as an atom's unless the density has a maximum there.", "The values leave out spin–orbit coupling.", "The remaining notes are on the crystal's structure and ground state.", "A real form can lie above another if it is made at high pressure or temperature. DFT can also misrank two forms, as r²SCAN puts rutile above anatase, and hcp Co above bcc.", "Without a U, r²SCAN can turn an insulating oxide or halide with moments into a metal.", "r²SCAN can give a metal moments that are too large, or that the real one lacks, and can choose the wrong order."], "caution": "The crystal's structure or ground state is in some doubt; see the notes after the results.", "values": {"mean_charges_e": {"Cu": 1.32, "Ta": 3.05, "O": -1.24}, "charges_of_unlike_sites_e": {"Cu": {"from": 1.29, "to": 1.34}}, "mean_basin_volumes_Å3": {"Cu": 8.9, "Ta": 9.0, "O": 12.6}}, "structure": {"cell": {"a": 4.735, "c": 9.131}, "sites": [["Cu", "2a", 0, 0, 0], ["Ta", "4e", 0, 0, 0.3317], ["O", "4f", 0.3098, 0.3098, 0], ["O", "8j", 0.2965, 0.2965, 0.3247]], "relaxed_in": "r²SCAN", "starting_structure": "a calculated one from the Materials Project"}, "ground_state": {"method": "r²SCAN", "program": "our DFT code", "energy_above_hull_meV_per_atom": 40, "magnetic_order": "ferromagnetic", "kind_of_order_is_decided_in_this_method": false}, "notes_on_the_results": {"notes": ["The remaining notes are on the crystal's structure and ground state.", "Another structure of this formula, one from OQMD in space group Pmmm, lies 38 meV per atom below the crystal.", "The magnetic order is undecided, since the lowest states are too close to rank with confidence.", "A distortion to a lower symmetry strains the crystal by up to 1.2% and shifts atoms by up to 0.06 Å, which is averaged out in the structure that is given."]}, "run_times": {"this_property": ["Our DFT code, r²SCAN single point with Bader charges (36 atoms, 256 k-points, spin-polarised): 96 s on 16 vCPUs (AMD EPYC)."]}}